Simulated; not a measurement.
{"formula": "V3Co4Ga", "space_group": "P4/mmm", "property": "relaxed structure and formation energy", "method": {"name": "r²SCAN", "program": "dft", "known_error": "On magnetic metals in our tests, it missed measured formation enthalpies by 0.08 eV per atom and volumes by 2% on average. Its competing phases and elements may have used any of our builds. Put on one zero, their energies agreed within 0.13 meV per atom in nine of ten, but about one magnetic run in fifty ended in another state."}, "notes": ["A learned potential took the relaxation's first steps, and DFT finished it. No distortion of lower symmetry was looked for, except any that an order of spins or orbitals brings, so the crystal may be unstable against one.", "The hull is built from a list of measured and predicted phases of these elements, in the same method. Most of those were relaxed by a learned potential and then loosely by DFT, which in a few left the potential's cell as it was.", "In our tests the cohesive energies of 22 transition metals missed by 0.4 eV per atom on average, and a compound carries its elements' errors in proportion.", "The states at the Fermi level are averaged over about 0.1 eV.", "A label such as V1 counts that element's sites, in the structure's order.", "The formation energy is relative to bcc V, ferromagnetic fcc Co (lower in r²SCAN than its usual form) and α-Ga.", "Our list of phases has no other structure of this formula, so none was compared.", "r²SCAN puts the magnetic metals Cr, Fe and Co too low in energy beside many of their compounds, so one that has been made can seem unstable, most of all where that element is among its competing phases. In our tests, the formation energies of CoSb, Co₂P, Zr₂Co, HfCo₂, FeGe, FeSi and Cr₃Si lay about 0.1 to 0.2 eV per atom above measured ones, but those of Pt's alloys with Cr or Fe (CrPt₃, FePt, FePt₃ and Fe₃Pt) lay about as far below.", "r²SCAN can give a metal moments that are too large, or that the real one lacks, and can choose the wrong order."], "values": {"formation_energy_eV_per_atom": -0.211, "energy_above_hull_meV_per_atom": 26, "cohesive_energy_eV_per_atom": 4.68, "band_gap_eV": 0.0, "states_at_fermi_level_per_eV_per_atom": 0.46, "unenhanced_sommerfeld_coefficient_mJ_per_K2_per_mol_of_atoms": 1.09, "density_g_per_cm3": 8.0, "volume_Å3_per_atom": 11.89, "magnetic_order": "ferromagnetic", "kind_of_order_is_decided_in_this_method": true, "net_moment_μB_per_formula_unit": 6.0, "dimensions_of_bonding": 3, "is_polar": false, "nearest_neighbours_Å": {"V–Co": 2.48, "Co–Ga": 2.5}, "neighbours": {"V1": "8 Co at 2.48 Å and 6 V (4 at 2.87 and 2 at 2.88 Å)", "V2": "8 Co at 2.50 Å, 4 Ga at 2.87 Å and 2 V at 2.88 Å", "V3": "8 Co at 2.48 Å, 4 V at 2.87 Å and 2 Ga at 2.88 Å", "Co": "6 V (4 at 2.48 and 2 at 2.50 Å), 2 Ga at 2.50 Å and 6 Co (1 at 2.86, 4 at 2.87 and 1 at 2.90 Å)", "Ga": "8 Co at 2.50 Å and 6 V (4 at 2.87 and 2 at 2.88 Å)"}, "lowest_mixture_of_other_formulas": [{"formula": "VCo", "space_group": "Pm-3m", "share_of_atoms": 0.5, "formation_energy_eV_per_atom": -0.155, "structure_is_from": "the Materials Project"}, {"formula": "Co2VGa", "space_group": "Fm-3m", "share_of_atoms": 0.5, "formation_energy_eV_per_atom": -0.318, "structure_is_from": "the Materials Project"}], "energy_above_that_mixture_meV_per_atom": 26}, "structure": {"cell": {"a": 4.066, "c": 5.753}, "sites": [["V", "1a", 0, 0, 0], ["V", "1b", 0, 0, 0.5], ["V", "1c", 0.5, 0.5, 0], ["Co", "4i", 0, 0.5, 0.2482], ["Ga", "1d", 0.5, 0.5, 0.5]], "relaxed_in": "r²SCAN", "before_relaxation": {"source": "a calculated one from the Alexandria database", "space_group": "P4/mmm", "cell": {"a": 4.078, "c": 5.801}, "sites": [["V", "1a", 0, 0, 0], ["V", "1b", 0, 0, 0.5], ["V", "1c", 0.5, 0.5, 0], ["Co", "4i", 0, 0.5, 0.2486], ["Ga", "1d", 0.5, 0.5, 0.5]]}}, "run_times": {"relaxation_and_ground_state": ["The learned potential PET-OMat, first guess at the structure, which DFT may not use (8 atoms): 9 s on 4 vCPUs (Intel Xeon).", "r²SCAN single point, 15 runs: from 7 s (8 atoms, 360 k-points, light settings) to 34 s (16 atoms, 196 k-points, spin-polarised, light settings) on 4 vCPUs (AMD EPYC), summing to 4.2 min.", "r²SCAN single point, 4 runs (16 atoms, spin-polarised): from 16 s (196 k-points, light settings) to 53 s (180 k-points, light settings) on 16 vCPUs, summing to 1.9 min.", "r²SCAN relaxation, 3 runs (spin-polarised): from 9 s (8 atoms, 392 k-points, 5 steps) to 71 s (16 atoms, 200 k-points, 9 steps) on 16 vCPUs (AMD EPYC), summing to 98 s.", "r²SCAN single point, 2 runs (16 atoms, 200 k-points, spin-polarised, light settings): 30 to 36 s each on 16 vCPUs.", "r²SCAN single point with band energies (8 atoms, 864 k-points, bands at 205 k-points, spin-polarised): 15 s on 16 vCPUs (AMD EPYC).", "Together these used 96 vCPU-minutes."]}}